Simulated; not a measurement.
{"formula": "KLi2Tl3I6", "space_group": "C2/m", "property": "Bader charges", "method": {"name": "r²SCAN+rVV10, with Bader's analysis of the density", "program": "our DFT code", "known_error": "In our tests on over 100 crystals, our DFT code's and VASP's mean charges of an element differed by 0.01 e in the median, and by about 0.3 e at most, in perchlorates, where our DFT code's match a calculation with all the electrons."}, "notes": ["A Bader charge is not an oxidation state: in a salt it's usually smaller, and in an alloy it also counts how the atoms share the space.", "Our own script averages the atoms' charges, and gives any maximum of the density on a bond between two like atoms of a non-metal or metalloid to those atoms.", "The values leave out spin–orbit coupling.", "The remaining notes are on the crystal's structure and ground state.", "Without spin–orbit coupling, the gap in r²SCAN+rVV10 of a halide of Tl or Pb is typically about 10% too narrow.", "With spin–orbit coupling a gap in r²SCAN+rVV10 is usually too narrow, so it needn't be nearer the real one than the gap without."], "caution": "The crystal's structure or ground state is in some doubt; see the notes after the results.", "values": {"mean_charges_e": {"K": 0.81, "Li": 0.92, "Tl": 0.58, "I": -0.73}, "mean_basin_volumes_Å3": {"K": 21.4, "Li": 4.6, "Tl": 33.9, "I": 51.7}}, "structure": {"cell": {"a": 20.519, "b": 4.673, "c": 9.562, "beta": 105.29}, "sites": [["K", "2a", 0, 0, 0], ["Li", "4i", 0.3252, 0, 0.6564], ["Tl", "2c", 0, 0, 0.5], ["Tl", "4i", 0.3405, 0, 0.174], ["I", "4i", 0.1734, 0, 0.1089], ["I", "4i", 0.1776, 0, 0.5649], ["I", "4i", 0.4743, 0, 0.7376]], "relaxed_in": "r²SCAN+rVV10", "starting_structure": "a calculated one from the Alexandria database"}, "ground_state": {"method": "r²SCAN+rVV10", "program": "our DFT code", "energy_above_hull_meV_per_atom": 41, "magnetic_order": "none"}, "notes_on_the_results": {"notes": ["The remaining notes are on the crystal's structure and ground state.", "The crystal's relaxation moved far from the starting structure."]}, "run_times": {"this_property": ["Our DFT code, r²SCAN+rVV10 single point with Bader charges (12 atoms, 96 k-points): 22 s on 16 vCPUs (Intel Xeon)."]}}